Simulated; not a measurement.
{"material": "amorphous SiO₂/largely crystalline HfO₂ with an oxide layer of Ta", "family": "dipole layers between amorphous silica and largely crystalline hafnia", "design": {"dopant": "Ta", "codopant": null, "share": 50}, "added_cations_1e14_per_cm2": {"Ta": 7.26}, "method": "Learned potentials made this structure. NEP89 quenched the two films, and PET-MAD relaxed them, and then, with every mass set to 25 u, melted the middle of the stack at 5000 K, held it at 3200 K for 4.5 ps, cooled it to 1400 K in 9 ps and then to 100 K, and relaxed it. r²SCAN at 500 eV (PAW, Γ point, dipole correction) then relaxed it for up to 12 steps, towards 0.12 eV/Å. Atoms tagged 0 stayed where the potentials put them, and those tagged 2 moved as one body. The undoped stacks' and crystalline oxides' values were calculated beforehand in the DFT code, with the same PAW files. A threshold shift is the vacuum step of a blank, which is the same stack with a layer of HfO₂, less this stack's.", "check_against_measurements": "This method missed its check: for six elements, differences between mean shifts were 0.32 V off, where 0.25 was allowed and predicting no change gives 0.44. That supports a large change's direction, and not its size. The other quantities are unchecked.", "limits": "There is no silicon channel, gate metal or fixed charge, and the layer was put at the interface by hand. The potentials have no explicit long-range electrostatics. PET-MAD's energies favour large dipoles more than r²SCAN's do, so it probably exaggerates differences between layers. The slab's free faces can set its gap. The melt's height is fixed by an assumed volume for each oxide, which the added thickness mostly repeats.", "note": "This is one small glass. Its step scatters from glass to glass by 0.6 to 1.2 V, depending on the layer, so only the mean of many is a prediction. A state's shares are as the DFT code divides it among the atoms, and another division would give other shares.", "zero_of_the_shifts": "The blank only adds HfO₂ to HfO₂, which should shift nothing, yet its vacuum step lies 0.26 ± 0.05 V from that of the stack with no layer, for an unknown cause. So the zero of these shifts is unsure by about that much, and those from the blank were mostly more negative than the measured ones. This layer's mean shift is negative from the blank and positive from the stack with no layer, so the calculation doesn't show which way it moves a threshold.", "threshold_shift_of_all_cells_V": {"mean": -0.119, "standard_error": 0.067, "cells": 127, "mean_from_the_stack_with_no_layer": 0.142}, "r2SCAN": {"vacuum_step_hafnia_less_silica_eV": -2.622, "slab_gap_eV": 3.521, "highest_filled_state_shares": {"O": 0.96, "Si": 0.04, "Hf": 0.0, "Ta": 0.0}, "lowest_empty_state_shares": {"O": 0.35, "Si": 0.0, "Hf": 0.25, "Ta": 0.39}, "threshold_shift_V": 1.656, "largest_force_left_eV_per_angstrom": 0.062, "dopants": {"Ta": {"effective_coordination_number": 5.25, "oxygen_bond_angstrom": 1.952, "share_of_its_oxygens_on_Si": 0.35, "share_of_its_oxygens_on_Hf": 0.47}}, "Si_O_Si_bridges": 41, "oxygens_on_one_Si": 13, "O_O_bonds": 0}, "HSE06_on_that_structure": {"vacuum_step_hafnia_less_silica_eV": -2.781, "slab_gap_eV": 4.666}, "structure_from_the_learned_potentials": {"cell_angstrom": [10.5, 10.5, 30.0], "elements": "O Si Si Si O O O Si O O O O O O O Si O O Si Si O O Si O O Si O O Si O Si O Si O Si O O O Si O O O O O Si Si O O O Si O O O O Si O O Si O O O O O Si O Si O Si Si Si O O O O Hf O O O Hf Hf O Hf O Hf Hf O O Hf O O O O Hf O O O O Hf Hf O O O Hf O O Hf O O O O Hf O Hf Hf O O Hf Hf Hf O O O O O O O O O Hf O O Hf Hf Hf Hf O O O O Hf O O O O O Ta O O O Ta Ta O Ta O Ta O Ta O O O O O O Ta O Ta O O O O O O", "tags": "0001010110010101001110110111000101111000000100001001010101111010110001011212121111122222121211121222222211212221121212112122121111212212112221111111111111111111111111111111", "positions_angstrom": [[7.743, 0.365, 5.772], [9.655, 6.299, 8.391], [7.18, 1.645, 6.647], [9.579, 5.771, 11.505], [1.966, 5.513, 5.974], [2.944, 3.737, 10.031], [10.245, 7.582, 7.606], [1.826, 6.735, 12.598], [1.465, 0.736, 11.508], [6.762, 8.245, 5.578], [7.498, 1.3, 8.225], [9.996, 10.194, 10.146], [8.402, 5.485, 7.74], [5.11, 10.14, 12.996], [0.429, 5.288, 8.313], [8.274, 9.338, 13.773], [3.124, 0.401, 6.999], [3.268, 7.054, 7.737], [3.854, 6.294, 14.824], [3.573, 3.482, 11.516], [8.899, 6.29, 12.926], [9.973, 4.476, 6.021], [4.392, 6.408, 11.339], [2.891, 6.98, 11.421], [5.882, 6.712, 7.565], [8.714, 2.935, 12.22], [1.378, 8.179, 13.2], [7.328, 10.054, 10.288], [1.796, 0.036, 7.869], [5.55, 1.588, 6.448], [4.544, 6.226, 8.323], [0.652, 5.862, 11.937], [3.195, 3.532, 8.415], [9.375, 6.503, 10.031], [4.498, 1.168, 13.244], [8.385, 1.664, 11.265], [9.028, 4.252, 11.32], [1.057, 1.199, 8.763], [6.973, 10.341, 8.774], [4.412, 6.795, 5.438], [4.245, 4.676, 7.941], [9.366, 8.758, 5.587], [4.045, 2.17, 8.524], [4.448, 4.847, 11.842], [7.913, 9.271, 6.167], [8.308, 4.665, 6.343], [7.144, 5.593, 5.54], [2.264, 9.379, 8.914], [4.52, 2.167, 11.92], [2.872, 6.86, 6.159], [5.365, 10.351, 8.416], [4.898, 6.459, 9.843], [7.734, 9.245, 7.816], [2.607, 5.999, 13.842], [6.051, 6.814, 5.953], [10.075, 2.492, 12.949], [7.751, 3.126, 6.317], [8.679, 0.091, 11.006], [9.409, 8.356, 14.387], [4.477, 7.839, 14.464], [1.078, 9.451, 18.779], [1.903, 3.441, 7.403], [4.918, 5.063, 14.636], [0.908, 4.65, 6.88], [2.291, 3.288, 12.485], [5.418, 8.561, 13.31], [0.64, 10.018, 6.898], [0.274, 8.526, 6.406], [4.538, 0.976, 7.566], [1.057, 0.164, 10.079], [1.712, 7.989, 5.769], [8.784, 9.7, 12.32], [3.185, 6.035, 19.534], [2.137, 5.802, 22.74], [9.906, 2.234, 20.434], [10.11, 2.307, 22.534], [1.71, 4.173, 17.341], [2.138, 9.303, 22.743], [7.82, 4.256, 18.907], [0.065, 7.829, 17.636], [7.566, 5.364, 15.14], [10.321, 9.402, 20.408], [9.128, 8.514, 18.978], [3.604, 9.302, 24.141], [6.268, 0.559, 23.039], [7.383, 2.31, 22.741], [4.856, 5.808, 22.556], [6.268, 7.556, 23.039], [0.554, 7.217, 15.745], [4.899, 0.556, 24.513], [0.645, 6.127, 18.768], [7.714, 4.059, 24.557], [1.897, 0.859, 18.652], [8.055, 0.281, 17.287], [9.015, 4.071, 20.611], [7.381, 9.308, 22.744], [8.322, 6.173, 19.56], [3.604, 2.301, 24.141], [8.86, 2.307, 24.121], [10.153, 7.557, 24.488], [7.712, 0.56, 24.556], [10.109, 5.806, 22.534], [3.603, 5.802, 24.138], [4.855, 9.307, 22.558], [2.515, 9.148, 15.9], [4.789, 2.154, 20.369], [2.456, 7.551, 24.557], [8.879, 0.367, 20.495], [2.456, 4.052, 24.556], [4.899, 7.553, 24.514], [1.024, 0.552, 23.022], [5.077, 10.142, 16.272], [7.333, 7.455, 18.263], [1.024, 4.052, 23.019], [3.533, 0.56, 20.058], [2.455, 0.551, 24.562], [4.99, 1.536, 16.608], [8.86, 5.806, 24.121], [10.052, 5.888, 20.479], [6.047, 3.917, 20.804], [10.154, 4.053, 24.49], [0.327, 1.536, 17.189], [10.151, 0.556, 24.489], [4.899, 4.055, 24.515], [9.092, 2.512, 15.628], [4.856, 2.309, 22.558], [6.047, 0.506, 20.899], [5.59, 7.477, 20.848], [4.862, 9.328, 20.291], [3.207, 1.526, 17.352], [2.138, 2.3, 22.743], [4.963, 5.623, 20.265], [1.023, 7.553, 23.019], [8.86, 9.306, 24.121], [7.399, 0.509, 19.114], [7.383, 5.807, 22.742], [8.303, 2.311, 19.128], [3.921, 8.738, 18.581], [7.714, 7.556, 24.556], [6.268, 4.058, 23.04], [10.109, 9.306, 22.534], [1.306, 2.775, 14.976], [0.861, 0.596, 20.874], [3.632, 3.618, 19.706], [7.473, 3.282, 13.256], [0.975, 8.986, 14.884], [2.998, 0.913, 13.76], [0.561, 7.601, 20.984], [8.752, 7.093, 16.821], [9.171, 6.394, 14.868], [1.342, 1.858, 13.306], [6.503, 9.169, 19.118], [4.259, 8.455, 16.759], [6.164, 5.626, 18.65], [6.433, 3.916, 14.751], [6.928, 8.468, 13.849], [9.376, 0.7, 16.029], [10.258, 4.926, 15.083], [9.32, 4.258, 17.648], [6.34, 3.202, 16.457], [5.237, 2.023, 14.488], [5.967, 7.698, 16.854], [1.033, 4.46, 20.847], [0.148, 3.474, 16.352], [5.332, 7.473, 12.119], [2.012, 4.579, 19.142], [3.51, 6.642, 16.356], [1.091, 2.576, 19.342], [10.335, 9.514, 16.503], [8.141, 0.167, 14.643], [0.391, 0.27, 14.42], [5.727, 1.671, 18.601]]}, "structure_after_r2SCAN": {"cell_angstrom": [10.5, 10.5, 30.0], "elements": "O Si Si Si O O O Si O O O O O O O Si O O Si Si O O Si O O Si O O Si O Si O Si O Si O O O Si O O O O O Si Si O O O Si O O O O Si O O Si O O O O O Si O Si O Si Si Si O O O O Hf O O O Hf Hf O Hf O Hf Hf O O Hf O O O O Hf O O O O Hf Hf O O O Hf O O Hf O O O O Hf O Hf Hf O O Hf Hf Hf O O O O O O O O O Hf O O Hf Hf Hf Hf O O O O Hf O O O O O Ta O O O Ta Ta O Ta O Ta O Ta O O O O O O Ta O Ta O O O O O O", "tags": "0001010110010101001110110111000101111000000100001001010101111010110001011212121111122222121211121222222211212221121212112122121111212212112221111111111111111111111111111111", "positions_angstrom": [[7.743, 0.365, 5.772], [9.655, 6.299, 8.391], [7.18, 1.645, 6.647], [9.594, 5.741, 11.458], [1.966, 5.513, 5.974], [2.936, 3.736, 10.026], [10.245, 7.582, 7.606], [1.844, 6.678, 12.54], [1.464, 0.696, 11.48], [6.762, 8.245, 5.578], [7.498, 1.3, 8.225], [10.017, 10.129, 10.1], [8.402, 5.485, 7.74], [5.124, 10.093, 12.929], [0.429, 5.288, 8.313], [8.283, 9.307, 13.711], [3.124, 0.401, 6.999], [3.268, 7.054, 7.737], [3.867, 6.256, 14.771], [3.604, 3.445, 11.479], [8.912, 6.278, 12.864], [9.973, 4.476, 6.021], [4.426, 6.346, 11.315], [2.918, 6.898, 11.371], [5.882, 6.712, 7.565], [8.743, 2.906, 12.143], [1.398, 8.137, 13.113], [7.329, 10.029, 10.282], [1.796, 0.036, 7.869], [5.55, 1.588, 6.448], [4.544, 6.226, 8.323], [0.665, 5.804, 11.899], [3.195, 3.532, 8.415], [9.378, 6.513, 10.02], [4.502, 1.115, 13.168], [8.432, 1.624, 11.2], [9.046, 4.226, 11.249], [1.057, 1.199, 8.763], [6.973, 10.341, 8.774], [4.412, 6.795, 5.438], [4.245, 4.676, 7.941], [9.366, 8.758, 5.587], [4.045, 2.17, 8.524], [4.502, 4.788, 11.821], [7.913, 9.271, 6.167], [8.308, 4.665, 6.343], [7.144, 5.593, 5.54], [2.264, 9.379, 8.914], [4.524, 2.103, 11.84], [2.872, 6.86, 6.159], [5.365, 10.351, 8.416], [4.942, 6.429, 9.831], [7.734, 9.245, 7.816], [2.623, 5.96, 13.791], [6.051, 6.814, 5.953], [10.106, 2.483, 12.881], [7.751, 3.126, 6.317], [8.708, 0.048, 10.955], [9.423, 8.338, 14.336], [4.485, 7.809, 14.414], [1.094, 9.409, 18.67], [1.903, 3.441, 7.403], [4.933, 5.034, 14.584], [0.908, 4.65, 6.88], [2.335, 3.262, 12.466], [5.433, 8.522, 13.261], [0.64, 10.018, 6.898], [0.274, 8.526, 6.406], [4.538, 0.976, 7.566], [1.074, 0.115, 10.044], [1.712, 7.989, 5.769], [8.821, 9.659, 12.269], [3.226, 6.032, 19.373], [2.148, 5.766, 22.617], [9.942, 2.203, 20.307], [10.121, 2.271, 22.41], [1.757, 4.14, 17.242], [2.149, 9.267, 22.62], [7.835, 4.217, 18.814], [0.086, 7.801, 17.525], [7.583, 5.326, 15.051], [10.347, 9.361, 20.287], [9.141, 8.465, 18.893], [3.615, 9.266, 24.017], [6.279, 0.523, 22.915], [7.394, 2.274, 22.618], [4.866, 5.772, 22.433], [6.279, 7.521, 22.916], [0.569, 7.186, 15.65], [4.91, 0.52, 24.39], [0.668, 6.092, 18.659], [7.725, 4.023, 24.434], [1.912, 0.821, 18.531], [8.079, 0.222, 17.196], [9.051, 4.029, 20.505], [7.392, 9.272, 22.62], [8.326, 6.132, 19.475], [3.614, 2.265, 24.017], [8.871, 2.271, 23.998], [10.164, 7.521, 24.365], [7.723, 0.524, 24.433], [10.12, 5.77, 22.41], [3.614, 5.766, 24.015], [4.866, 9.271, 22.434], [2.512, 9.113, 15.829], [4.815, 2.128, 20.242], [2.466, 7.515, 24.434], [8.921, 0.339, 20.377], [2.467, 4.016, 24.433], [4.91, 7.517, 24.39], [1.035, 0.516, 22.898], [5.083, 10.109, 16.141], [7.348, 7.428, 18.177], [1.035, 4.016, 22.895], [3.56, 0.551, 19.952], [2.466, 0.516, 24.438], [5.02, 1.497, 16.497], [8.871, 5.77, 23.998], [10.071, 5.848, 20.356], [6.094, 3.881, 20.688], [10.165, 4.018, 24.366], [0.354, 1.496, 17.113], [10.162, 0.521, 24.366], [4.91, 4.02, 24.391], [9.108, 2.484, 15.571], [4.867, 2.273, 22.434], [6.074, 0.483, 20.788], [5.61, 7.44, 20.724], [4.883, 9.3, 20.171], [3.253, 1.5, 17.272], [2.149, 2.265, 22.619], [4.986, 5.578, 20.128], [1.034, 7.517, 22.895], [8.87, 9.27, 23.998], [7.433, 0.486, 19.014], [7.394, 5.771, 22.618], [8.34, 2.278, 19.018], [3.92, 8.743, 18.478], [7.725, 7.52, 24.432], [6.279, 4.022, 22.916], [10.12, 9.271, 22.41], [1.321, 2.732, 14.912], [0.89, 0.557, 20.759], [3.672, 3.634, 19.652], [7.5, 3.234, 13.173], [0.987, 8.963, 14.783], [3.008, 0.851, 13.697], [0.583, 7.56, 20.87], [8.762, 7.055, 16.739], [9.183, 6.365, 14.797], [1.362, 1.823, 13.227], [6.515, 9.155, 19.012], [4.274, 8.429, 16.665], [6.182, 5.585, 18.528], [6.452, 3.879, 14.659], [6.942, 8.432, 13.804], [9.394, 0.662, 15.932], [10.276, 4.904, 15.021], [9.359, 4.229, 17.579], [6.374, 3.16, 16.358], [5.242, 1.985, 14.395], [5.978, 7.674, 16.782], [1.062, 4.432, 20.735], [0.181, 3.443, 16.267], [5.354, 7.414, 12.097], [2.047, 4.572, 19.032], [3.518, 6.611, 16.3], [1.149, 2.549, 19.246], [10.35, 9.48, 16.418], [8.141, 0.151, 14.559], [0.396, 0.256, 14.351], [5.763, 1.646, 18.487]]}, "run_times": ["melt and quench of 2 cells with the learned potential PET-MAD, 64 runs (172 atoms): 2,169 to 5,211 s each on 4 vCPUs (AMD EPYC, Intel Xeon).", "r²SCAN relaxation, 128 runs (172 atoms): 123 to 933 s each on 16 vCPUs (AMD EPYC, Intel Xeon).", "HSE06 single point, 4 runs (172 atoms): 501 to 856 s each on 16 vCPUs (AMD EPYC, Intel Xeon)."]}